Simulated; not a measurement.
{"material": "4 layers of MoS₂, stacked as AbA BcB CbC BcB", "series": ["4 layers of MoS₂: the stacking changes"], "method": "Plane-wave PAW DFT in VASP, with static nuclei and a dipole correction, for a free-standing stack. It's relaxed in r²SCAN+rVV10 at 380 eV and 12×12 k-points, and again in each of rev-vdW-DF2, optB86b-vdW and LDA, on that method's own lattice. The lattice is the lone layer's. HSE06-D3(BJ) gives single points on the r²SCAN+rVV10 structures, at 350 eV and 6×6 k-points. Levels are generalised Kohn–Sham ones, on the mesh and the lines of symmetry, or for HSE06 on its mesh and at the main method's edges and valleys. Spin–orbit coupling is left out unless it's named, and starts with spin were tried in r²SCAN+rVV10. Each layer's type of structure is assumed, and it may never have been made in that form. The stacking is chosen, and keeps its threefold symmetry. It needn't be the lowest. The FFT grids are set by hand, so that compared runs share them, and VASP warns wherever one is under its accurate size.", "definitions": "A stacking's letters are its planes' sites from the bottom, with capitals for the anions and a space between layers. Two layers are parallel if the sites run the same way from the first plane of each to its second. The binding energy is against the layers alone on the same lattice, per area of one interface, and a spacing is between the facing planes of atoms. The potential's step is the electrostatic potential in the vacuum above less that below, and so is positive where the dipole points up. An electron's vacuum level is that much higher below than above. The polarisation is the dipole per area, which is ε₀ times the step. The moved electrons are those that cross the middle of a gap as the layers are put together.", "known_errors": ["Against measurements, r²SCAN+rVV10's mean absolute error, as a share of their mean, is 16% for the steps of BN's and four dichalcogenides' parallel stacks of 2 to 6 layers (chiefly Wang et al., arXiv:2108.07659, and Cao et al., arXiv:2407.20303; 14 values, mostly too low; 18% in changes between like cases, with 13 of 16 the right way; mark met); 0.3% for hexagonal layers' lattice constants, against their bulk crystals' (11 values, mostly too high; 2.2% in changes between like cases, with 53 of 53 the right way; mark met); 1.6% for the distances between layers' middles, against their bulk crystals' (13 values, mostly too high; 3.4% in changes between like cases, with 67 of 67 the right way; mark met). The marks are our own, and were set beforehand.", "r²SCAN+rVV10's steps are 10% off measured ones in bilayers and 20% in thicker stacks, for BN and dichalcogenides. It puts MoS₂'s above those of WS₂, MoSe₂ and WSe₂, where the one study of all four puts it lowest.", "The LDA has no long-range dispersion. Its binding energies in an early sample of bilayers differ from r²SCAN+rVV10's by 34% (144 cases, mostly below, and 50% at worst).", "Band edges and gaps weren't checked against measurements. These methods' gaps, HSE06's included, are usually under a free layer's quasiparticle gap."], "layers": [{"layer": "MoS₂", "structure": "trigonal prismatic (H)", "r²SCAN+rVV10": {"own_lattice_constant_A": 3.171, "strain_percent": 0.0, "size_of_its_own_step_V": 0.0}}], "each_layer_against_the_one_below": ["parallel", "antiparallel", "antiparallel"], "lattice_constant_A": {"r²SCAN+rVV10": 3.171, "rev-vdW-DF2": 3.163, "optB86b-vdW": 3.161, "LDA": 3.12}, "binding_energy_meV_per_A2": {"r²SCAN+rVV10": 22.2, "LDA": 12.82}, "spacings_from_the_bottom_A": {"r²SCAN+rVV10": [3.097, 3.109, 3.117], "rev-vdW-DF2": [3.018, 3.04, 3.041], "optB86b-vdW": [3.039, 3.058, 3.059], "LDA": [2.893, 2.928, 2.925]}, "potential's_step_mV": {"r²SCAN+rVV10": -55.8, "rev-vdW-DF2": -63.1, "optB86b-vdW": -59.2, "LDA": -83.8, "HSE06-D3(BJ)": -51.1}, "methods_agree_on_its_sign": "yes", "polarisation_pC_per_m": {"r²SCAN+rVV10": -0.494, "rev-vdW-DF2": -0.559, "optB86b-vdW": -0.524, "LDA": -0.742, "HSE06-D3(BJ)": -0.452}, "rise_of_the_mean_potential_at_the_atoms_from_each_layer_to_the_next_mV": {"r²SCAN+rVV10": [-47.5, -1.2, -7.3], "rev-vdW-DF2": [-53.0, -1.5, -8.7], "rev-vdW-DF2 with spin–orbit coupling": [-52.9, -1.6, -8.7], "optB86b-vdW": [-50.1, -1.5, -7.7], "LDA": [-68.8, -2.6, -12.9], "HSE06": [-43.9, -1.1, -6.5]}, "electrons_moved_up_across_each_gap_1e12_per_cm2": {"r²SCAN+rVV10": [1.7, -0.02, 0.07]}, "gap_eV": {"r²SCAN+rVV10": 1.119, "rev-vdW-DF2": 0.984, "rev-vdW-DF2 with spin–orbit coupling": 0.973, "optB86b-vdW": 1.018, "LDA": 0.858, "HSE06": 1.532}, "valence_and_conduction_edges_against_the_vacuum_above_eV": {"r²SCAN+rVV10": [-5.558, -4.439], "rev-vdW-DF2": [-5.571, -4.587], "rev-vdW-DF2 with spin–orbit coupling": [-5.568, -4.595], "optB86b-vdW": [-5.544, -4.526], "LDA": [-5.472, -4.613], "HSE06": [-5.793, -4.261]}, "their_places": {"r²SCAN+rVV10": ["Γ, with 10%, 40%, 40% and 10% on the layers from the bottom", "K, with 100%, 0%, 0% and 0% on the layers from the bottom"], "rev-vdW-DF2 with spin–orbit coupling": ["Γ, with 10%, 41%, 40% and 10% on the layers from the bottom", "0.53 of the way from Γ to K, with 21%, 36%, 30% and 14% on the layers from the bottom"], "HSE06": ["Γ, with 10%, 41%, 40% and 10% on the layers from the bottom", "K, with 100%, 0%, 0% and 0% on the layers from the bottom"]}, "r²SCAN+rVV10_structure": {"cell_A": [[2.7463, -1.5856, 0.0], [2.7463, 1.5856, 0.0], [0.0, 0.0, 37.0]], "fractional_positions": {"S": "0.0000 0.0000 0.2057; 0.0000 0.0000 0.2899; 0.3333 0.3333 0.3736; 0.3333 0.3333 0.4578; 0.6667 0.6667 0.5419; 0.6667 0.6667 0.6261; 0.3333 0.3333 0.7104; 0.3333 0.3333 0.7946", "Mo": "0.3333 0.3333 0.2478; 0.6667 0.6667 0.4157; 0.3333 0.3333 0.5840; 0.6667 0.6667 0.7525"}}, "run_times": ["r²SCAN+rVV10 relaxation in VASP, 3 runs (3 atoms): 91 to 117 s each on 8 vCPUs (AMD EPYC).", "r²SCAN+rVV10 relaxation in VASP (12 atoms): 295 s on 16 vCPUs (AMD EPYC).", "r²SCAN+rVV10 single point and bands in VASP (12 atoms): 215 s on 32 vCPUs (AMD EPYC).", "rev-vdW-DF2 relaxation in VASP, 3 runs (3 to 12 atoms): 54 to 936 s each on 8 vCPUs (AMD EPYC, Intel Xeon).", "rev-vdW-DF2 single point and bands in VASP (12 atoms): 222 s on 16 vCPUs (AMD EPYC).", "rev-vdW-DF2 single point and bands with spin–orbit coupling in VASP (12 atoms): 553 s on 32 vCPUs (AMD EPYC).", "optB86b-vdW relaxation in VASP, 3 runs (3 to 12 atoms): 58 to 696 s each on 8 vCPUs (AMD EPYC).", "optB86b-vdW single point and bands in VASP (12 atoms): 184 s on 16 vCPUs (AMD EPYC).", "LDA relaxation in VASP, 3 runs (3 to 12 atoms): 29 to 1,060 s each on 8 vCPUs (AMD EPYC, Intel Xeon).", "LDA single point and bands in VASP (12 atoms): 141 s on 16 vCPUs (AMD EPYC).", "r²SCAN+rVV10 single points with spin in VASP (12 atoms): 899 s on 16 vCPUs (AMD EPYC).", "r²SCAN+rVV10 single points of the layers, together and alone, in VASP (12 atoms): 369 s on 16 vCPUs (AMD EPYC).", "HSE06-D3(BJ) single point in VASP (12 atoms): 3,403 s on 32 vCPUs (AMD EPYC)."]}